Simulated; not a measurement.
{"formula": "Y4Fe4In", "space_group": "C2/m", "property": "relaxed structure and formation energy", "method": {"name": "r²SCAN", "program": "dft", "known_error": "On magnetic metals in our tests, it missed measured formation enthalpies by 0.08 eV per atom and volumes by 2% on average. Its competing phases and elements may have used any of our builds. Put on one zero, their energies agreed within 0.13 meV per atom in nine of ten, but about one magnetic run in fifty ended in another state."}, "notes": ["The hull is built from a list of measured and predicted phases of these elements, in the same method. Most of those were relaxed by a learned potential and then loosely by DFT, which in a few left the potential's cell as it was.", "In our tests the cohesive energies of 22 transition metals missed by 0.4 eV per atom on average, and a compound carries its elements' errors in proportion.", "The states at the Fermi level are averaged over about 0.1 eV.", "A label such as Y1 counts that element's sites, in the structure's order.", "The formation energy is relative to hcp Y (ferromagnetic in r²SCAN, unlike the real metal; the moments lower that metal by about 40 meV per Y atom), ferromagnetic bcc Fe and tetragonal In.", "Our list of phases has no other structure of this formula, so none was compared.", "r²SCAN puts the magnetic metals Cr, Fe and Co too low in energy beside many of their compounds, so one that has been made can seem unstable, most of all where that element is among its competing phases. In our tests, the formation energies of CoSb, Co₂P, Zr₂Co, HfCo₂, FeGe, FeSi and Cr₃Si lay about 0.1 to 0.2 eV per atom above measured ones, but those of Pt's alloys with Cr or Fe (CrPt₃, FePt, FePt₃ and Fe₃Pt) lay about as far below.", "r²SCAN can give a metal moments that are too large, or that the real one lacks, and can choose the wrong order."], "caution": "Some of these results are doubtful; see the notes after them.", "values": {"formation_energy_eV_per_atom": 0.015, "energy_above_hull_meV_per_atom": 205, "cohesive_energy_eV_per_atom": 4.16, "band_gap_eV": 0.0, "states_at_fermi_level_per_eV_per_atom": 0.75, "unenhanced_sommerfeld_coefficient_mJ_per_K2_per_mol_of_atoms": 1.76, "density_g_per_cm3": 5.91, "volume_Å3_per_atom": 21.65, "magnetic_order": "antiferromagnetic", "kind_of_order_is_decided_in_this_method": true, "net_moment_μB_per_formula_unit": 0.0, "dimensions_of_bonding": 3, "is_polar": false, "nearest_neighbours_Å": {"Fe–Fe": 2.32, "Fe–In": 2.72, "Y–Fe": 2.99}, "neighbours": {"Y1": "7 Fe at 2.99 to 3.14 Å, 1 In at 3.26 Å and 7 Y at 3.45 to 3.72 Å", "Y2": "6 Fe at 3.00 to 3.12 Å, 3 In (1 at 3.34 and 2 at 3.44 Å) and 6 Y at 3.54 to 3.72 Å", "Fe1": "2 Fe at 2.32 and 2.35 Å (108° apart) and 7 Y at 2.99 to 3.14 Å", "Fe2": "1 Fe at 2.32 Å, 2 In at 2.72 Å and 6 Y at 3.03 to 3.12 Å", "In": "4 Fe at 2.72 Å and 8 Y (2 at 3.26, 2 at 3.34 and 4 at 3.44 Å) [icosahedron]"}, "lowest_mixture_of_other_formulas": [{"formula": "Y6Fe13In", "space_group": "I4/mcm", "share_of_atoms": 0.684, "formation_energy_eV_per_atom": -0.111, "structure_is_by_analogy": true}, {"formula": "Y2In", "space_group": "P6_3/mmc", "share_of_atoms": 0.231, "formation_energy_eV_per_atom": -0.495, "structure_is_from": "the Materials Project"}, {"formula": "Y", "share_of_atoms": 0.086}], "energy_above_that_mixture_meV_per_atom": 205}, "structure": {"cell": {"a": 10.598, "b": 4.407, "c": 8.88, "beta": 109.99}, "sites": [["Y", "4i", 0.1068, 0, 0.3904], ["Y", "4i", 0.2405, 0, 0.8359], ["Fe", "4i", 0.402, 0, 0.3865], ["Fe", "4i", 0.4641, 0, 0.1604], ["In", "2a", 0, 0, 0]], "relaxed_in": "r²SCAN", "before_relaxation": {"source": "a guess, made by putting other elements into a known structure and scaling its cell", "space_group": "C2/m", "cell": {"a": 10.452, "b": 4.323, "c": 8.785, "beta": 108.24}, "sites": [["Y", "4i", 0.1118, 0, 0.3811], ["Y", "4i", 0.2325, 0, 0.8368], ["Fe", "4i", 0.4206, 0, 0.3751], ["Fe", "4i", 0.4682, 0, 0.1313], ["In", "2a", 0, 0, 0]]}}, "notes_on_the_results": {"notes": ["DFT reaches this structure both by itself and after a learned potential has taken the relaxation's first steps. No distortion of lower symmetry was looked for, except any that an order of spins or orbitals brings, so the crystal may be unstable against one.", "In its magnetic order, a distortion shifts atoms by up to 0.03 Å, which is averaged out in the structure that is given."]}, "run_times": {"relaxation_and_ground_state": ["The learned potential PET-OMat, first guess at the structure, which DFT may not use (9 atoms): 8 s on 4 vCPUs (AMD EPYC).", "r²SCAN single point, 2 runs (9 atoms): 13 s (240 k-points, light settings) and 18 s (64 k-points, spin-polarised) on 4 vCPUs (AMD EPYC).", "r²SCAN single point, 40 runs (spin-polarised): from 10 s (9 atoms, 240 k-points, light settings) to 58 s (18 atoms, 288 k-points) on 16 vCPUs (AMD EPYC), summing to 16 min.", "r²SCAN relaxation, 10 runs: from 9 s (9 atoms, 240 k-points, 2 steps) to 65 s (18 atoms, 120 k-points, spin-polarised, 9 steps) on 16 vCPUs (AMD EPYC), summing to 5.5 min.", "r²SCAN single point (9 atoms, 60 k-points, spin-polarised): 38 s on 4 vCPUs (AMD EPYC).", "r²SCAN single point, 4 runs (9 atoms, 240 k-points, spin-polarised, light settings): 21 to 24 s each on 16 vCPUs (AMD EPYC), summing to 90 s.", "r²SCAN single point with band energies (18 atoms, 288 k-points, bands at 292 k-points, spin-polarised): 2.4 min on 16 vCPUs (AMD EPYC).", "Together these used 6.9 vCPU-hours."]}}